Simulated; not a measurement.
{"series": "Capture at the (+1/0) level of Tc on a group-IV site, in several hosts", "what_changes": "the host", "about": "These values are gathered from the members' own records, and the series may have further members that aren't given here. A pair of members is compared in the methods that have both. The methods disagree on it if two put it in opposite orders, each by more than any stated margin, and it's otherwise too close to tell if one is within that margin. Signs are counted likewise. A percentage is null where the mean size is within the margin. Agreement between methods doesn't show that they're right.", "quantities": [{"quantity": "the level above the valence band, in eV", "methods_and_checks": ["DFT, in supercells of 120 to 224 sites, with the screened hybrid HSE06, r²SCAN with 1/ε∞ of exact exchange (DD-r²SCAN), the middle-range hybrid HISS and plain r²SCAN. Each has its own band edges and its own curves, along the line between the two charges' minima. A small v is a vacancy. HSE06's levels passed their lab check, missing 55 measured ones, mostly in Si, Ge and GaN, by 0.13 eV on average (10% of the gap), while HISS's and r²SCAN's failed it. HSE06's differences within a host missed by 0.14 eV, nearly their own mean size, its only three in oxides were about 0.4 eV too shallow, and no gate oxide or silicon nitride was checked."], "members": [{"member": "Tc_Si in SiGe, ordered as zinc blende (the real alloy is random)", "note": "It's outside the gap in r²SCAN.", "HSE06": 0.03, "DD-r²SCAN": 0.07, "HISS": 0.25, "r²SCAN": -0.1}, {"member": "Tc_Si in silicon", "note": "It's outside the gap in r²SCAN.", "HSE06": 0.03, "DD-r²SCAN": 0.05, "HISS": 0.28, "r²SCAN": -0.15}, {"member": "Tc_Si in 4H-SiC", "note": "It lies on the quasi-cubic site of Si.", "HSE06": 1.62, "DD-r²SCAN": 1.85, "HISS": 1.83, "r²SCAN": 1.39}, {"member": "Tc_C in diamond", "HSE06": 1.21, "DD-r²SCAN": 1.42, "HISS": 1.55, "r²SCAN": 0.84}], "agreement": {"margin": 0.03, "all methods": {"on_each_member's_sign": {"agree": 2, "disagree": 2}, "on_each_pair's_order": {"agree": 5, "disagree": 0, "too_close_to_tell": 1}}, "DD-r²SCAN against HSE06": {"on_each_member's_sign": {"agree": 2, "disagree": 0, "too_close_to_tell": 2}, "on_each_pair's_order": {"agree": 5, "disagree": 0, "too_close_to_tell": 1}, "mean_difference": 0.125, "mean_absolute_difference_as_percent_of_the_mean_size": 17.3, "mean_absolute_difference_in_changes_between_members_as_percent_of_their_mean_size": 13.4}, "HISS against HSE06": {"on_each_member's_sign": {"agree": 2, "disagree": 0, "too_close_to_tell": 2}, "on_each_pair's_order": {"agree": 5, "disagree": 0, "too_close_to_tell": 1}, "mean_difference": 0.255, "mean_absolute_difference_as_percent_of_the_mean_size": 35.3, "mean_absolute_difference_in_changes_between_members_as_percent_of_their_mean_size": 7.1}, "r²SCAN against HSE06": {"on_each_member's_sign": {"agree": 2, "disagree": 0, "too_close_to_tell": 2}, "on_each_pair's_order": {"agree": 5, "disagree": 0, "too_close_to_tell": 1}, "mean_difference": -0.228, "mean_absolute_difference_as_percent_of_the_mean_size": 31.5, "mean_absolute_difference_in_changes_between_members_as_percent_of_their_mean_size": 12.9}}}, {"quantity": "the mean of the two charges' relaxation energies, in eV", "methods_and_checks": ["DFT, in supercells of 120 to 224 sites, with the screened hybrid HSE06, r²SCAN with 1/ε∞ of exact exchange (DD-r²SCAN), the middle-range hybrid HISS and plain r²SCAN. Each has its own band edges and its own curves, along the line between the two charges' minima. A small v is a vacancy. These missed their lab check: 20 in HSE06, mostly in GaN, were too large by 0.17 eV on average (53% of their mean), as an offset and not a factor, though changes within a host were good to 28%."], "members": [{"member": "Tc_Si in SiGe, ordered as zinc blende (the real alloy is random)", "HSE06": 0.07, "DD-r²SCAN": 0.07, "HISS": 0.08, "r²SCAN": 0.06}, {"member": "Tc_Si in silicon", "HSE06": 0.08, "DD-r²SCAN": 0.07, "HISS": 0.09, "r²SCAN": 0.06}, {"member": "Tc_Si in 4H-SiC", "note": "It lies on the quasi-cubic site of Si.", "HSE06": 0.25, "DD-r²SCAN": 0.26, "HISS": 0.28, "r²SCAN": 0.24}, {"member": "Tc_C in diamond", "HSE06": 0.04, "DD-r²SCAN": 0.04, "HISS": 0.04, "r²SCAN": 0.04}], "agreement": {"margin": 0.03, "all methods": {"on_each_member's_sign": {"agree": 4, "disagree": 0}, "on_each_pair's_order": {"agree": 3, "disagree": 0, "too_close_to_tell": 3}}, "DD-r²SCAN against HSE06": {"on_each_member's_sign": {"agree": 4, "disagree": 0}, "on_each_pair's_order": {"agree": 3, "disagree": 0, "too_close_to_tell": 3}, "mean_difference": 0.0, "mean_absolute_difference_as_percent_of_the_mean_size": 4.5, "mean_absolute_difference_in_changes_between_members_as_percent_of_their_mean_size": 9.4}, "HISS against HSE06": {"on_each_member's_sign": {"agree": 4, "disagree": 0}, "on_each_pair's_order": {"agree": 4, "disagree": 0, "too_close_to_tell": 2}, "mean_difference": 0.0125, "mean_absolute_difference_as_percent_of_the_mean_size": 11.4, "mean_absolute_difference_in_changes_between_members_as_percent_of_their_mean_size": 14.1}, "r²SCAN against HSE06": {"on_each_member's_sign": {"agree": 4, "disagree": 0}, "on_each_pair's_order": {"agree": 3, "disagree": 0, "too_close_to_tell": 3}, "mean_difference": -0.01, "mean_absolute_difference_as_percent_of_the_mean_size": 9.1, "mean_absolute_difference_in_changes_between_members_as_percent_of_their_mean_size": 9.4}}}, {"quantity": "the classical barrier to capturing an electron, in eV, where the level is in the gap and the curves give one under 2.5", "methods_and_checks": ["DFT, in supercells of 120 to 224 sites, with the screened hybrid HSE06, r²SCAN with 1/ε∞ of exact exchange (DD-r²SCAN), the middle-range hybrid HISS and plain r²SCAN. Each has its own band edges and its own curves, along the line between the two charges' minima. A small v is a vacancy. These missed their lab check: half of 16 in HSE06 were 0.12 to 2.3 eV where the measured activation energy is under 0.09, so a high one doesn't show that the real capture is slow."], "members": [{"member": "Tc_Si in SiGe, ordered as zinc blende (the real alloy is random)"}, {"member": "Tc_Si in silicon", "note": "HSE06's is over 2.5."}, {"member": "Tc_Si in 4H-SiC", "note": "It lies on the quasi-cubic site of Si. HSE06's and HISS's rest on an extended curve."}, {"member": "Tc_C in diamond", "note": "HSE06's is over 2.5."}]}, {"quantity": "the classical barrier to capturing a hole, in eV, where the level is in the gap and the curves give one under 2.5", "methods_and_checks": ["DFT, in supercells of 120 to 224 sites, with the screened hybrid HSE06, r²SCAN with 1/ε∞ of exact exchange (DD-r²SCAN), the middle-range hybrid HISS and plain r²SCAN. Each has its own band edges and its own curves, along the line between the two charges' minima. A small v is a vacancy. These missed their lab check: half of 16 in HSE06 were 0.12 to 2.3 eV where the measured activation energy is under 0.09, so a high one doesn't show that the real capture is slow."], "members": [{"member": "Tc_Si in SiGe, ordered as zinc blende (the real alloy is random)", "HSE06": 0.01, "DD-r²SCAN": 0.0}, {"member": "Tc_Si in silicon", "HSE06": 0.01, "DD-r²SCAN": 0.0}, {"member": "Tc_Si in 4H-SiC", "note": "It lies on the quasi-cubic site of Si."}, {"member": "Tc_C in diamond", "note": "HSE06's is over 2.5."}]}]}